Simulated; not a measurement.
{"formula": "Ca3Zn3Te2O12", "space_group": "Ia-3d", "property": "point defect", "of": {"defect": "Zn on Ca's site"}, "method": {"name": "r²SCAN supercell at one k-point, searched from several starting structures in PBEsol, relaxed in VASP, given its energies by single points in our DFT code, corrected for its size, and set against HSE06's band edges", "program": "VASP 6.6.1 for the supercells' structures, with our DFT code for their energies, our DFT code for the band edges and the permittivity, and pydefect 0.10.1 for the correction", "known_error": "This sort of defect wasn't checked systematically, but donors' levels deeper than 0.1 eV were 0.4 eV from measured ones on average, and anion vacancies' 0.6 eV, and localised holes were up to 0.8 eV too deep; formation energies were 0.5 eV off for Schottky and Frenkel pairs, nearly all in halides, and a like calculation of neutral oxygen vacancies was 0.8 eV off. All those tests but the oxygen vacancies' had VASP's energies for the supercells, and not our DFT code's. The cells weren't relaxed again in our DFT code, which would usually change the energies only slightly. A capture's relaxation and emission peak are more sensitive to that."}, "notes": ["O₂ is taken as no richer than at 1000 K and 1 bar, and all else is at 0 K.", "An electron that might trap itself beside it wasn't sought. Only the nearest neighbours are listed, so longer bonds may be left out. HSE06 often makes so wide a gap too narrow, by a few tenths of an eV or, in the widest, by over 2 eV, so levels may lie further from one edge or both than is given, and one just inside the true gap may be missed. The edges' error also passes into the formation energies of charged states, and of those with a shallow or localised carrier.", "The remaining notes are on the crystal's structure and ground state.", "The gap in r²SCAN is typically 20 to 30% too narrow, by our tests."], "structure": {"cell": {"a": 12.575}, "sites": [["Ca", "24c", 0.125, 0, 0.25], ["Zn", "24d", 0.375, 0, 0.25], ["Te", "16a", 0, 0, 0], ["O", "96h", 0.0268, 0.0499, 0.6429]], "relaxed_in": "r²SCAN", "starting_structure": "a measured one from the Crystallography Open Database"}, "values": {"host_band_gap_eV": 4.23, "stable_charges": null, "transition_levels": [{"charges": "+1/0", "above_valence_band_eV": 0.82, "below_conduction_band_eV": 3.41, "kind": "hole localised at the defect"}], "formation_energy_with_fermi_level_at_valence_band_top_eV": {"+2": null, "+1": 0.07, "0": 0.89}, "formation_energy_with_fermi_level_in_mid_gap_eV": 0.89, "growth_for_these_energies": {"favours_the_defect": "most", "chemical_potentials_from_elements_at_0_K_eV": {"Zn": -2.17, "Ca": -6.39}, "in_equilibrium_with": ["solid Zn₃TeO₆ (structure by analogy)"]}, "opposite_growth": {"chemical_potentials_from_elements_at_0_K_eV": {"Zn": -1.25, "Ca": -4.68}, "in_equilibrium_with": ["solid Ca₃TeO₆ (structure by analogy)"], "adds_to_formation_energy_eV": 0.78}, "unpaired_electrons": {"+1": 1, "0": 0}, "capture_of_a_carrier": {"charge_before": 1, "captures": "electron", "zero_phonon_line_eV": 3.41, "relaxation_energy_eV": 1.12, "mean_phonon_energy_meV": 53, "huang_rhys_factor": null, "classical_barrier_to_nonradiative_capture_eV": 1.17, "emission_peak_if_radiative_eV": 2.29, "emission_width_at_300_K_eV": 0.65}}, "ground_state": {"method": "r²SCAN", "program": "our DFT code", "energy_above_hull_meV_per_atom": 0, "magnetic_order": "none"}, "notes_on_the_results": {"notes": ["Charges from +4 to −2 were calculated, in a supercell of 80 atoms whose images lie 10.9 Å apart. There, at one mean-value k-point, away from Γ, VASP relaxed 24 defect structures with PBEsol, and then, with r²SCAN, the best at each charge that the defect held. A relaxation stops, often at its first step in the second functional, once it is predicted to gain under 4 meV more in the first or 8 meV in the second, and that gain is counted. One that runs out of steps may have up to 50 meV left. The size correction (after Kumagai and Oba) uses a static permittivity of 10.1.", "Aligned by the mean electrostatic potential, HSE06's valence-band top lies 0.88 eV below r²SCAN's, and its conduction-band bottom 0.35 eV above r²SCAN's, whose gap is 3.00 eV with the supercell's settings. These values leave out spin–orbit coupling, which hardly changes the ground state's gap. Unless it is said below, a deep level stays put while those edges move, so its depth changes by that edge's shift.", "The formation energies and levels are from single points in our DFT code with r²SCAN, at the same k-point, on the structures that VASP relaxed: the perfect cell's and the defect's at charges of +3, +2, +1 and 0, and also as the trapped hole distorts it. The elements' energies are our DFT code's too, as the chemical potentials are. The structures, the spins, the orbitals that decide which states count and the relaxation that follows a capture are VASP's. So are r²SCAN's own gap and band edges above, and the energy by which the perfect crystal traps a carrier, which therefore compares only roughly with the energies here.", "At the level (+1/0) the hole is localised on a single O (one with 1 Ca, 1 Te and 2 Zn neighbours). Its energy is taken from the orbital that it empties, in the distorted cell with that orbital filled, since r²SCAN would spread it out, and moves with the valence-band top from r²SCAN to HSE06.", "At a charge of 0, it has 5 O at 2.15 to 2.29 Å, where Ca had 8 O at 2.42 to 2.55 Å (of which 3 O are now 2.68 to 3.10 Å away), and lies 0.5 Å off the site. At a charge of +1 the defect has the localised hole. 64% of its orbital is on one O, with 17% on another O nearby. The first O's 2 bonds to Zn, of 1.94 to 2.16 Å, lengthen by between 0.00 and 1.26 Å, its bond to Te, of 1.94 Å, lengthens by 0.02 Å, and its bond to Ca, of 2.44 Å, lengthens by 0.02 Å. The O moves 0.55 Å relative to those neighbours.", "At a charge of +2 it or the atoms near it can rearrange, but the best such structure that was found didn't come out stable: it has 6 O at 2.10 to 2.31 Å, where Ca had 8 O at 2.42 to 2.55 Å (of which 2 O are now 3.04 to 3.10 Å away), and lies 0.5 Å off the site, and one O atom has moved 1.3 Å towards the defect's site, and two O have formed a bond of 1.56 Å.", "At a charge of +1 the defect can capture an electron from the conduction-band bottom, which frees 3.41 eV. The atoms then move, and give 1.12 eV to phonons, so the emission peaks at 2.29 eV. Of that relaxation, 0.33 eV is the correction for the cell's size, mostly for the ions' polarisation beyond it. The motion and its forces are only those within the cell. By the forces that set off that motion, the phonons' mean energy is 53 meV, and so the Huang–Rhys factor is 21. That makes the band 0.58 eV wide at half its height in the cold, and 0.65 eV at 300 K. The two states' parabolas cross 1.2 eV up, which is the classical barrier to capture without light. Any error in HSE06's gap passes into these energies. Stiff modes rule the phonons' mean energy, and far softer ones may rule the atoms' motion, so that Huang–Rhys factor can't be trusted. In our tests in GaN, this method's emission peaks were 0.15 to 0.9 eV too low.", "By this method a hole also traps itself in the perfect crystal, by 0.45 eV, so no more than the rest of its depth binds it to the defect.", "With two or more holes, this defect may have a lower structure than the search found, since the atoms around it can then bond or move in more ways than were tried. So the values that this is likeliest to change aren't given, and the others are for the structures that were found."]}, "run_times": {"this_property": ["Our DFT code, r²SCAN single point (80 atoms, 3×3×3 k-mesh): 11 s on 16 vCPUs (AMD EPYC).", "Our DFT code, HSE06 single point (80 atoms, 2×2×2 k-mesh): 2.8 min on 32 vCPUs (AMD EPYC).", "Our DFT code, r²SCAN single point with band energies (80 atoms, 3×3×3 k-mesh, bands at 4 k-points): 17 s on 16 vCPUs (AMD EPYC).", "Our DFT code, r²SCAN DFPT Γ-point phonons, permittivity and Born charges with their ground state (80 atoms, 3×3×3 k-mesh, further k-points of its own for the field's response): 24 min on 16 vCPUs (Intel Xeon).", "pydefect, finite-size charge corrections, 35 runs: 2 to 4 s each on 4 vCPUs, summing to 80 s.", "Our DFT code, r²SCAN single point, 6 runs (80 atoms, 1 k-point): from 51 s to 2.0 min (spin-polarised, charged cell) on 4 vCPUs (Intel Xeon), summing to 7.8 min.", "Our DFT code, r²SCAN single point with band energies, 2 runs (80 atoms, 3×3×3 k-mesh, bands at 11 k-points): 88 s to 5.2 min each on 4 vCPUs (Intel Xeon).", "Its runs, timed or not, include those on the perfect crystal, and any on an element, but not those behind its hull of competing phases."]}}